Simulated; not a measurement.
{"formula": "Zn2SiO4", "space_group": "I-42d", "property": "lattice thermal conductivity", "of": {"temperature_K": 300}, "method": {"name": "the phonons' Boltzmann equation with three-phonon, four-phonon and isotope scattering, and wave-like tunnelling between branches, on forces from r²SCAN", "program": "The DFT code, phono3py 4.13 and FourPhonon 1.3, with our own scripts for the force constants", "known_error": "In our test of r²SCAN near 300 K on 44 crystals that are bonded in three dimensions, it lay typically 13% above single crystals' measured values and 50% above polycrystals', and one in ten was off by a factor of 2."}, "notes": ["The crystal is taken as perfectly ordered, and any mixing of its elements on one kind of site, as in a solid solution, would usually lower the conductivity, and greatly if their masses differ widely.", "The conductivity is a mean over directions, for the perfect lattice as it is at 0 K, whether or not that survives to this temperature.", "The force constants were fitted to the forces in 100 randomly displaced supercells, with Born charges found by perturbation theory with r²SCAN.", "The strongest bonds set the cubic forces' share, which says little of a loosely held atom.", "The carriers' medians are weighted by the heat that each mode carries, and that of the free path needn't be the product of the other two. These medians follow whichever modes still carry the heat, so more scattering can raise them.", "Branches are counted from the lowest at each wavevector.", "The phonons' mesh has 686 wavevectors, and a listed mode's share of the heat is that of all its equivalent wavevectors together. The modes nearest Γ also stand for the longer waves that the mesh misses, so their shares, and those of the lowest frequencies, depend on the mesh.", "Tunnelling between branches is in the conductivity, and is left out of the shares of the heat and of the medians.", "The grains' walls are taken to scatter every phonon. The values by axis within one grain have the bulk crystal's tunnelling.", "Wavevectors q are in the reciprocal axes of the conventional cell.", "The remaining notes are on the crystal's structure and ground state.", "The measured crystal that matches it was made under high pressure, and may be only metastable at normal pressure.", "A real form can lie above another if it is made at high pressure or temperature. DFT can also misrank two forms, as r²SCAN puts rutile above anatase, and hcp Co above bcc.", "The gap in r²SCAN is typically 20 to 30% too narrow, by our tests."], "caution": "The crystal's structure or ground state is in some doubt; see the notes after the results.", "structure": {"cell": {"a": 7.013, "c": 6.441}, "sites": [["Zn", "8d", 0.3438, 0.25, 0.125], ["Si", "4a", 0, 0, 0], ["O", "16e", 0.0151, 0.693, 0.3921]], "relaxed_in": "r²SCAN", "starting_structure": "a measured one from the Crystallography Open Database"}, "values": {"conductivity_W_per_m_K": 11, "conductivity_by_axis_W_per_m_K": {"a": 10, "b": 10, "c": 11}, "isotopically_pure_conductivity_W_per_m_K": 11, "conductivity_in_100_nm_grains_W_per_m_K": 5.8, "conductivity_by_axis_within_one_100_nm_grain_W_per_m_K": {"a": 5.9, "b": 5.9, "c": 5.7}, "frequency_below_which_heat_is_carried_in_100_nm_grains_cm-1": {"50%": 78, "90%": 191}, "percent_of_heat_by_the_lowest_three_branches_in_100_nm_grains": 67, "lattice_thermal_diffusivity_mm2_per_s": 4.1, "isochoric_heat_capacity_MJ_per_m3_K": 2.58, "heat_carriers": {"median_free_path_nm": 84, "median_speed_km_per_s": 2.9, "median_lifetime_ps": 22, "percent_of_heat_capacity_that_carries_half_the_heat": 0.8}, "frequency_below_which_heat_is_carried_cm-1": {"50%": 60, "90%": 143}, "percent_of_heat_by_frequency_cm-1": {"0 to 40": 27, "40 to 60": 22, "60 to 80": 21, "80 to 100": 8, "100 to 120": 5, "120 to 140": 5, "140 to 160": 3, "160 to 180": 1, "180 to 200": 1, "over 200": 5}, "percent_of_heat_by_branch": {"1": 30, "2": 33, "3": 19, "4": 2, "5": 3, "6": 2, "7 to 42": 11}, "modes_that_carry_the_most_heat": [{"branch": 2, "at": "q = (1/7, 0, 0)", "equivalent_wavevectors": 4, "frequency_cm-1": 26, "speed_km_per_s": 3.8, "lifetime_ps": 150, "percent_of_heat": 5.7}, {"branch": 3, "at": "q = (1/7, 0, 1/7)", "equivalent_wavevectors": 8, "frequency_cm-1": 68, "speed_km_per_s": 6.1, "lifetime_ps": 22, "percent_of_heat": 3.9}, {"branch": 3, "at": "q = (1/7, 0, 0)", "equivalent_wavevectors": 4, "frequency_cm-1": 42, "speed_km_per_s": 6.2, "lifetime_ps": 38, "percent_of_heat": 3.7}, {"branch": 2, "at": "q = (1/7, 0, 1/7)", "equivalent_wavevectors": 8, "frequency_cm-1": 36, "speed_km_per_s": 3.3, "lifetime_ps": 62, "percent_of_heat": 3.1}, {"branch": 1, "at": "q = (1/7, 0, 1/7)", "equivalent_wavevectors": 8, "frequency_cm-1": 25, "speed_km_per_s": 2.5, "lifetime_ps": 100, "percent_of_heat": 2.9}, {"branch": 2, "at": "q = (1/7, 1/7, 1/7)", "equivalent_wavevectors": 8, "frequency_cm-1": 36, "speed_km_per_s": 3.1, "lifetime_ps": 65, "percent_of_heat": 2.7}, {"branch": 1, "at": "q = (0, 0, 1/7)", "equivalent_wavevectors": 2, "frequency_cm-1": 28, "speed_km_per_s": 3.6, "lifetime_ps": 140, "percent_of_heat": 2.6}, {"branch": 2, "at": "q = (0, 0, 1/7)", "equivalent_wavevectors": 2, "frequency_cm-1": 28, "speed_km_per_s": 3.6, "lifetime_ps": 140, "percent_of_heat": 2.6}], "heat_capacity_weighted_anharmonic_linewidth_percent_of_frequency": 1.3, "cubic_forces_at_classical_thermal_displacements_percent_of_harmonic": 15, "four_phonon_percent_of_heat_carrying_phonons_scattering": 6, "tunnelling_percent_of_conductivity": 2}, "ground_state": {"method": "r²SCAN", "program": "dft", "energy_above_hull_meV_per_atom": 16, "magnetic_order": "none"}, "notes_on_the_results": {"notes": ["The conductivity would be 7% higher without four-phonon scattering, and 1% lower in the relaxation-time approximation.", "Our own correction for the longest sound waves, which phono3py's mesh samples poorly, gives 15% of the conductivity.", "Tunnelling isn't calculated again for the mean values without four-phonon scattering, with one isotope of each element and in grains, but is held at 0.26 W/(m K).", "By the fitted force constants, the lowest optical mode at Γ is 104 cm⁻¹, with 65% of its kinetic energy on Zn and 28% on O; and the lowest mode of the waves that double the cell, at q = (1/2, 0, 1/2), is 72 cm⁻¹, with 83% of its kinetic energy on Zn and 14% on O.", "A separate calculation of its harmonic spectrum, by frozen waves, found no imaginary mode at its own wavevectors.", "The remaining notes are on the crystal's structure and ground state.", "The crystal lies 16 meV per atom above another structure of this formula, a measured one (COD 9007627) in space group R-3."]}, "run_times": {"this_property": ["Drawing of randomly displaced supercells: 2 s on 4 vCPUs (AMD EPYC).", "r²SCAN single point, 62 runs: from 8 s (42 atoms, 4 k-points) to 21 s (70 atoms, 4 k-points) on 4 vCPUs (AMD EPYC), summing to 16 min.", "r²SCAN single point, 42 runs: from 7 s (56 atoms, 2×2×2 k-mesh) to 20 s (70 atoms, 2×2×2 k-mesh) on 16 vCPUs (AMD EPYC), summing to 7.8 min.", "r²SCAN DFPT permittivity and Born charges with their ground state (14 atoms, 4×4×4 k-mesh, further k-points of its own for the field's response): 10 s on 16 vCPUs (AMD EPYC).", "phono3py and FourPhonon, phonon Boltzmann transport with three-phonon scattering and randomly sampled four-phonon processes, after a fit of force constants to given forces (14 atoms, 686 three-phonon q-points): 5.4 min on 16 vCPUs (AMD EPYC).", "Together these used 4.7 vCPU-hours."]}}